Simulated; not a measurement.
{"formula": "NiPtZn3Sn2", "space_group": "P6_3/mmc", "property": "orbital make-up of the electronic states", "method": {"name": "r²SCAN, with Löwdin's projections of the states", "program": "our DFT code", "known_error": "In our tests on 61 crystals, our DFT code and VASP agreed within 0.05 eV on a centre and 1 point on a share nine times in ten, but another choice of orbitals often changes a share by 10 to 60% of itself, and typically moves a centre by 0.1 eV, or by 0.3 for an early metal's d and 0.7 for a metal's p."}, "notes": ["Our DFT code projects the states on free atoms' orbitals, made orthogonal by Löwdin's method, and our own script averages over energy, so counts and shares are approximate.", "A shell's centre is the mean energy of the middle 80% of its filled states, over all its element's atoms, and its marks are the means around their 10% and 90% points. Its count includes its share of the bonds, so a formally empty shell has one too.", "In our tests against measurement (in arXiv:1505.05245 and arXiv:2007.11150), r²SCAN put the d states of Zn and Cd 1.6 to 3.2 eV too high.", "Energies are from the Fermi level, and states are counted down to −12 eV, or −17 for Zn 3d, Sn 5s and Sn 5p. A shell may have gaps between its marks, so its centre is a mean and needn't be a level. Weight in a distant band can pull a mark far out, and the centre too.", "Densities of states are of both spins, and are converged to about 5%, except beside narrow peaks and in dips. Those at the Fermi level are averaged over about 0.1 eV, so beside a steep edge they take in its tail.", "The rest of the states lies in shells that aren't named, such as most elements' outer s, or in no orbital, as between the atoms. Most metals' empty p shells aren't projected on, so their neighbours' counts and shares take in part of that weight.", "These states are calculated without spin–orbit coupling, which would split Pt 5d and Sn 5p."], "values": {"filled_shells": {"Ni 3d": {"electrons_per_atom": 9.1, "centre_eV": -1.97, "lower_mark_eV": -3.2, "upper_mark_eV": -1.1}, "Pt 5d": {"electrons_per_atom": 9.1, "centre_eV": -3.96, "lower_mark_eV": -5.9, "upper_mark_eV": -2.3}, "Zn 3d": {"electrons_per_atom": 10.0, "centre_eV": -7.71, "lower_mark_eV": -8.3, "upper_mark_eV": -7.2}, "Sn 5s": {"electrons_per_atom": 1.6, "centre_eV": -7.76, "lower_mark_eV": -10.3, "upper_mark_eV": -2.6}, "Sn 5p": {"electrons_per_atom": 3.0, "centre_eV": -3.62, "lower_mark_eV": -7.6, "upper_mark_eV": -0.7}}, "states_at_the_fermi_level_per_eV_per_atom": 0.26, "mean_states_per_eV_per_atom_in_ranges_from_the_fermi_level": {"−1.5 to 0 eV": 0.48, "−0.3 to 0 eV": 0.29, "0 to 0.3 eV": 0.24, "0 to 1.5 eV": 0.26}, "shares_at_the_fermi_level_percent": {"Sn 5p": 37, "Ni 3d": 16, "Pt 5d": 8, "Sn 5s": 6, "Zn 3d": 1, "the rest": 32}, "states_at_the_fermi_level_per_eV_per_atom_of_its_element": {"Ni 3d": 0.29, "Pt 5d": 0.15, "Zn 3d": 0.007, "Sn 5s": 0.051, "Sn 5p": 0.34}}, "structure": {"cell": {"a": 4.224, "c": 15.436}, "sites": [["Ni", "2c", "1/3", "2/3", 0.25], ["Pt", "2a", 0, 0, 0], ["Zn", "2d", "1/3", "2/3", 0.75], ["Zn", "4e", 0, 0, 0.1716], ["Sn", "4f", "1/3", "2/3", 0.0797]], "relaxed_in": "r²SCAN", "starting_structure": "a calculated one, made by putting other elements into a structure from the Materials Project or the Crystallography Open Database and relaxing it with the learned potential PET-OMat"}, "ground_state": {"method": "r²SCAN", "program": "our DFT code", "energy_above_hull_meV_per_atom": 7, "magnetic_order": "none"}, "notes_on_the_results": {"notes": ["Within 1.5 eV of the Fermi level the density of states, per eV and atom and averaged over about 0.1 eV, is highest (0.85) at the lower end of that range. Within 1.5 eV of the Fermi level it is lowest (0.18) at +0.50 eV."]}, "run_times": {"this_property": ["Our DFT code, r²SCAN single point with density of states (14 atoms, 300 k-points, 1,620-point k-mesh for the density of states): 23 s on 16 vCPUs (AMD EPYC)."]}}